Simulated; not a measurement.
{"material": "amorphous BDyO₃ on GaN", "family": "amorphous insulators on GaN and silicon carbide", "design": {"channel": "GaN", "host": "Dy", "guest": "B", "share": 0.5, "nitrogen": 0}, "what": "one periodic stack of amorphous BDyO₃ and GaN(0001), with two interfaces", "formula": "Dy23Ga120B23H18N120O78", "method": "Quenched from the melt with the learned potential PET-MAD, and partly relaxed in r²SCAN (our DFT code) with the channel's inner planes held. The barriers use this stack's line-up, HSE06 edges for the channel, and dielectric-dependent PBE0 edges for the vibrating glass. The channel is two mirrored halves, whose backs are capped with hydrogen and face each other across a gap.", "check_against_measurements": {"summary": "Barriers for holes were compared with 18 photoemission values from three groups, mostly of simple oxides on GaN. A change of insulator within one group's values was 0.63 eV off, against 1.03 eV for predicting no change, but among the metal oxides alone it was hardly better than predicting no change. Barriers for electrons failed the same check (1.6 eV off, no better than no change), and oxynitrides, the interface's own dipole and the other properties are unchecked.", "properties": {"barrier for holes": {"bar": "missed, with an error in a change of 0.63 eV, where 0.5 was allowed and predicting no change gives 1.03", "least_change_taken_as_resolved": "0.65 eV"}}, "failed": {"barrier for electrons": "an error in a change of 1.63 eV, against a bar of 0.50 and 1.60 for predicting no change"}}, "known_limit": "Against 12 measured cases on GaN and SiC, ten of this method's conduction edges were within about 0.8 eV, as often high as low. MgO's was about 3 eV too low, and that of an oxide of Al and Ti 1.5 eV too high. So a change in the barrier for electrons between insulators was no better than predicting none. Where our DFT code holds a lanthanide's 4f shell in the core, it uses pslibrary's PAW files with an added f projector. That projector was set by agreement with VASP, so a repeat in VASP isn't wholly independent.", "caveats": ["The learned potential treated Dy as Y. DFT has Dy with its 4f shell in the core, so the edges leave out any 4f levels.", "By our own rule, a cell is partly crystallised if its cations' strongest Bragg peak is over half a perfect crystal's. Glassy ones have 0.15 to 0.4 of it, and some lie between.", "The hybrid's gaps of these glasses can miss those of real films by about 2 eV either way. Silica's is 9.9 eV against a measured 8.9 (Afanas'ev and Stesmans, 2000), and MgO's barriers on GaN are 2.3 eV for holes and 0.1 for electrons, against a measured 1.2 and 2.8 (Supardan and colleagues, 2019)."], "quench_ps": 13.8, "partly_crystallised": false, "strongest_bragg_peak_of_the_cations": 0.214, "barriers_ev": {"electrons": 2.906, "holes": 1.124}, "r2scan_gap_at_one_k_point_ev": 2.375, "largest_force_left_ev_angstrom": 0.161, "structure_from_learned_potential": {"lattice_angstrom": [[9.567, 5.524, 0.0], [-9.567, 5.524, 0.0], [0.0, 0.0, 45.773]], "sites_fractional": [["Ga", 0.9976, 0.4922, 0.6143], ["Ga", 0.1674, 0.8303, 0.6059], ["Ga", 0.9975, 0.006, 0.6151], ["Ga", 0.1645, 0.3337, 0.6101], ["Ga", 0.3416, 0.6619, 0.6161], ["Ga", 0.3246, 0.1631, 0.6134], ["Ga", 0.4992, 0.4948, 0.6105], ["Ga", 0.6667, 0.8291, 0.6133], ["Ga", 0.5024, 0.0052, 0.615], ["Ga", 0.6719, 0.3352, 0.612], ["Ga", 0.8362, 0.6639, 0.6148], ["Ga", 0.8367, 0.169, 0.613], ["N", 0.1703, 0.6623, 0.6019], ["N", 0.3332, 0.9995, 0.5991], ["N", 0.1621, 0.1648, 0.5981], ["N", 0.3337, 0.4993, 0.5977], ["N", 0.4983, 0.8349, 0.6008], ["N", 0.4977, 0.3257, 0.5989], ["N", 0.67, 0.6626, 0.599], ["N", 0.832, 0.9994, 0.5991], ["N", 0.6684, 0.166, 0.5992], ["N", 0.8391, 0.5022, 0.5984], ["N", 0.0018, 0.8376, 0.6001], ["N", 0.9981, 0.333, 0.5968], ["Ga", 0.1672, 0.6632, 0.5565], ["Ga", 0.3356, 0.002, 0.5558], ["Ga", 0.1657, 0.1659, 0.556], ["Ga", 0.3333, 0.5002, 0.5557], ["Ga", 0.4997, 0.8338, 0.5574], ["Ga", 0.4998, 0.3322, 0.5563], ["Ga", 0.6676, 0.6665, 0.5565], ["Ga", 0.8334, 0.0004, 0.5566], ["Ga", 0.6674, 0.1665, 0.5566], ["Ga", 0.8344, 0.5005, 0.5563], ["Ga", 0.9981, 0.8342, 0.5562], ["Ga", 0.999, 0.3329, 0.5555], ["N", 0.0, 0.5, 0.5422], ["N", 0.1667, 0.8333, 0.5422], ["N", 0.0, 0.0, 0.5422], ["N", 0.1667, 0.3333, 0.5422], ["N", 0.3333, 0.6667, 0.5422], ["N", 0.3333, 0.1667, 0.5422], ["N", 0.5, 0.5, 0.5422], ["N", 0.6667, 0.8333, 0.5422], ["N", 0.5, 0.0, 0.5422], ["N", 0.6667, 0.3333, 0.5422], ["N", 0.8333, 0.6667, 0.5422], ["N", 0.8333, 0.1667, 0.5422], ["Ga", 0.0, 0.5, 0.4995], ["Ga", 0.1667, 0.8333, 0.4995], ["Ga", 0.0, 0.0, 0.4995], ["Ga", 0.1667, 0.3333, 0.4995], ["Ga", 0.3333, 0.6667, 0.4995], ["Ga", 0.3333, 0.1667, 0.4995], ["Ga", 0.5, 0.5, 0.4995], ["Ga", 0.6667, 0.8333, 0.4995], ["Ga", 0.5, 0.0, 0.4995], ["Ga", 0.6667, 0.3333, 0.4995], ["Ga", 0.8333, 0.6667, 0.4995], ["Ga", 0.8333, 0.1667, 0.4995], ["N", 0.1667, 0.6667, 0.4855], ["N", 0.3333, 1.0, 0.4855], ["N", 0.1667, 0.1667, 0.4855], ["N", 0.3333, 0.5, 0.4855], ["N", 0.5, 0.8333, 0.4855], ["N", 0.5, 0.3333, 0.4855], ["N", 0.6667, 0.6667, 0.4855], ["N", 0.8333, 1.0, 0.4855], ["N", 0.6667, 0.1667, 0.4855], ["N", 0.8333, 0.5, 0.4855], ["N", 0.0, 0.8333, 0.4855], ["N", 1.0, 0.3333, 0.4855], ["Ga", 0.1667, 0.6667, 0.4428], ["Ga", 0.3333, 1.0, 0.4428], ["Ga", 0.1667, 0.1667, 0.4428], ["Ga", 0.3333, 0.5, 0.4428], ["Ga", 0.5, 0.8333, 0.4428], ["Ga", 0.5, 0.3333, 0.4428], ["Ga", 0.6667, 0.6667, 0.4428], ["Ga", 0.8333, 1.0, 0.4428], ["Ga", 0.6667, 0.1667, 0.4428], ["Ga", 0.8333, 0.5, 0.4428], ["Ga", 0.0, 0.8333, 0.4428], ["Ga", 1.0, 0.3333, 0.4428], ["N", 0.0, 0.5, 0.4288], ["N", 0.1667, 0.8333, 0.4288], ["N", 0.0, 0.0, 0.4288], ["N", 0.1667, 0.3333, 0.4288], ["N", 0.3333, 0.6667, 0.4288], ["N", 0.3333, 0.1667, 0.4288], ["N", 0.5, 0.5, 0.4288], ["N", 0.6667, 0.8333, 0.4288], ["N", 0.5, 0.0, 0.4288], ["N", 0.6667, 0.3333, 0.4288], ["N", 0.8333, 0.6667, 0.4288], ["N", 0.8333, 0.1667, 0.4288], ["Ga", 0.0, 0.5, 0.386], ["Ga", 0.1667, 0.8333, 0.386], ["Ga", 0.0, 0.0, 0.386], ["Ga", 0.1667, 0.3333, 0.386], ["Ga", 0.3333, 0.6667, 0.386], ["Ga", 0.3333, 0.1667, 0.386], ["Ga", 0.5, 0.5, 0.386], ["Ga", 0.6667, 0.8333, 0.386], ["Ga", 0.5, 0.0, 0.386], ["Ga", 0.6667, 0.3333, 0.386], ["Ga", 0.8333, 0.6667, 0.386], ["Ga", 0.8333, 0.1667, 0.386], ["N", 0.1667, 0.6667, 0.372], ["N", 0.3333, 1.0, 0.372], ["N", 0.1667, 0.1667, 0.372], ["N", 0.3333, 0.5, 0.372], ["N", 0.5, 0.8333, 0.372], ["N", 0.5, 0.3333, 0.372], ["N", 0.6667, 0.6667, 0.372], ["N", 0.8333, 1.0, 0.372], ["N", 0.6667, 0.1667, 0.372], ["N", 0.8333, 0.5, 0.372], ["N", 0.0, 0.8333, 0.372], ["N", 1.0, 0.3333, 0.372], ["H", 0.3333, 1.0, 0.3497], ["H", 0.1667, 0.1667, 0.3497], ["H", 0.3333, 0.5, 0.3497], ["H", 0.5, 0.8333, 0.3497], ["H", 0.6667, 0.6667, 0.3497], ["H", 0.6667, 0.1667, 0.3497], ["H", 0.8333, 0.5, 0.3497], ["H", 0.0, 0.8333, 0.3497], ["H", 1.0, 0.3333, 0.3497], ["Ga", 0.0045, 0.4972, 0.0], ["Ga", 0.1622, 0.83, 0.001], ["Ga", 0.9967, 0.9916, 0.0039], ["Ga", 0.1646, 0.3315, 0.0012], ["Ga", 0.3346, 0.666, 0.003], ["Ga", 0.3356, 0.1646, 0.0018], ["Ga", 0.5072, 0.5009, 0.9973], ["Ga", 0.6572, 0.8325, 0.9973], ["Ga", 0.4971, 0.0029, 0.0014], ["Ga", 0.6729, 0.3342, 0.9998], ["Ga", 0.8379, 0.6721, 0.9986], ["Ga", 0.8291, 0.1665, 0.0002], ["N", 0.1663, 0.6647, 0.0146], ["N", 0.328, 0.9957, 0.0151], ["N", 0.1671, 0.1661, 0.0137], ["N", 0.3361, 0.4968, 0.0132], ["N", 0.4985, 0.8369, 0.015], ["N", 0.5038, 0.3327, 0.0135], ["N", 0.6696, 0.6727, 0.0126], ["N", 0.8283, 0.9975, 0.0124], ["N", 0.6644, 0.1663, 0.0152], ["N", 0.8389, 0.5037, 0.0129], ["N", 0.9991, 0.8282, 0.0168], ["N", 0.9983, 0.33, 0.0147], ["Ga", 0.1662, 0.6665, 0.057], ["Ga", 0.3325, 0.9989, 0.0573], ["Ga", 0.1672, 0.1669, 0.057], ["Ga", 0.3347, 0.4993, 0.0564], ["Ga", 0.5009, 0.8345, 0.0571], ["Ga", 0.5014, 0.3341, 0.0563], ["Ga", 0.6676, 0.6681, 0.0556], ["Ga", 0.8312, 0.9992, 0.0561], ["Ga", 0.6664, 0.167, 0.0571], ["Ga", 0.8343, 0.5012, 0.0561], ["Ga", 0.9996, 0.8315, 0.058], ["Ga", 0.9994, 0.333, 0.0571], ["N", 0.0, 0.5, 0.0707], ["N", 0.1667, 0.8333, 0.0707], ["N", 0.0, 0.0, 0.0707], ["N", 0.1667, 0.3333, 0.0707], ["N", 0.3333, 0.6667, 0.0707], ["N", 0.3333, 0.1667, 0.0707], ["N", 0.5, 0.5, 0.0707], ["N", 0.6667, 0.8333, 0.0707], ["N", 0.5, 0.0, 0.0707], ["N", 0.6667, 0.3333, 0.0707], ["N", 0.8333, 0.6667, 0.0707], ["N", 0.8333, 0.1667, 0.0707], ["Ga", 0.0, 0.5, 0.1135], ["Ga", 0.1667, 0.8333, 0.1135], ["Ga", 0.0, 0.0, 0.1135], ["Ga", 0.1667, 0.3333, 0.1135], ["Ga", 0.3333, 0.6667, 0.1135], ["Ga", 0.3333, 0.1667, 0.1135], ["Ga", 0.5, 0.5, 0.1135], ["Ga", 0.6667, 0.8333, 0.1135], ["Ga", 0.5, 0.0, 0.1135], ["Ga", 0.6667, 0.3333, 0.1135], ["Ga", 0.8333, 0.6667, 0.1135], ["Ga", 0.8333, 0.1667, 0.1135], ["N", 0.1667, 0.6667, 0.1275], ["N", 0.3333, 1.0, 0.1275], ["N", 0.1667, 0.1667, 0.1275], ["N", 0.3333, 0.5, 0.1275], ["N", 0.5, 0.8333, 0.1275], ["N", 0.5, 0.3333, 0.1275], ["N", 0.6667, 0.6667, 0.1275], ["N", 0.8333, 1.0, 0.1275], ["N", 0.6667, 0.1667, 0.1275], ["N", 0.8333, 0.5, 0.1275], ["N", 0.0, 0.8333, 0.1275], ["N", 1.0, 0.3333, 0.1275], ["Ga", 0.1667, 0.6667, 0.1702], ["Ga", 0.3333, 1.0, 0.1702], ["Ga", 0.1667, 0.1667, 0.1702], ["Ga", 0.3333, 0.5, 0.1702], ["Ga", 0.5, 0.8333, 0.1702], ["Ga", 0.5, 0.3333, 0.1702], ["Ga", 0.6667, 0.6667, 0.1702], ["Ga", 0.8333, 1.0, 0.1702], ["Ga", 0.6667, 0.1667, 0.1702], ["Ga", 0.8333, 0.5, 0.1702], ["Ga", 0.0, 0.8333, 0.1702], ["Ga", 1.0, 0.3333, 0.1702], ["N", 0.0, 0.5, 0.1842], ["N", 0.1667, 0.8333, 0.1842], ["N", 0.0, 0.0, 0.1842], ["N", 0.1667, 0.3333, 0.1842], ["N", 0.3333, 0.6667, 0.1842], ["N", 0.3333, 0.1667, 0.1842], ["N", 0.5, 0.5, 0.1842], ["N", 0.6667, 0.8333, 0.1842], ["N", 0.5, 0.0, 0.1842], ["N", 0.6667, 0.3333, 0.1842], ["N", 0.8333, 0.6667, 0.1842], ["N", 0.8333, 0.1667, 0.1842], ["Ga", 0.0, 0.5, 0.227], ["Ga", 0.1667, 0.8333, 0.227], ["Ga", 0.0, 0.0, 0.227], ["Ga", 0.1667, 0.3333, 0.227], ["Ga", 0.3333, 0.6667, 0.227], ["Ga", 0.3333, 0.1667, 0.227], ["Ga", 0.5, 0.5, 0.227], ["Ga", 0.6667, 0.8333, 0.227], ["Ga", 0.5, 0.0, 0.227], ["Ga", 0.6667, 0.3333, 0.227], ["Ga", 0.8333, 0.6667, 0.227], ["Ga", 0.8333, 0.1667, 0.227], ["N", 0.1667, 0.6667, 0.2409], ["N", 0.3333, 1.0, 0.2409], ["N", 0.1667, 0.1667, 0.2409], ["N", 0.3333, 0.5, 0.2409], ["N", 0.5, 0.8333, 0.2409], ["N", 0.5, 0.3333, 0.2409], ["N", 0.6667, 0.6667, 0.2409], ["N", 0.8333, 1.0, 0.2409], ["N", 0.6667, 0.1667, 0.2409], ["N", 0.8333, 0.5, 0.2409], ["N", 0.0, 0.8333, 0.2409], ["N", 1.0, 0.3333, 0.2409], ["H", 0.3333, 1.0, 0.2632], ["H", 0.1667, 0.1667, 0.2632], ["H", 0.3333, 0.5, 0.2632], ["H", 0.5, 0.8333, 0.2632], ["H", 0.6667, 0.6667, 0.2632], ["H", 0.6667, 0.1667, 0.2632], ["H", 0.8333, 0.5, 0.2632], ["H", 0.0, 0.8333, 0.2632], ["H", 1.0, 0.3333, 0.2632], ["O", 0.682, 0.8911, 0.8858], ["O", 0.5528, 0.5089, 0.9598], ["O", 0.1992, 0.9548, 0.7694], ["O", 0.8508, 0.8297, 0.7083], ["Dy", 0.6873, 0.9645, 0.8372], ["O", 0.1398, 0.0529, 0.8594], ["Dy", 0.4208, 0.7381, 0.7065], ["B", 0.1467, 0.7175, 0.7069], ["O", 0.6293, 0.1708, 0.7648], ["O", 0.2956, 0.1872, 0.898], ["O", 0.7404, 0.6714, 0.8968], ["O", 0.2914, 0.16, 0.6526], ["O", 0.5194, 0.5516, 0.8282], ["O", 0.1194, 0.6789, 0.8828], ["Dy", 0.7006, 0.5174, 0.9304], ["O", 0.0098, 0.7839, 0.8551], ["B", 0.4471, 0.5683, 0.6653], ["Dy", 0.204, 0.55, 0.768], ["O", 0.8938, 0.6722, 0.6528], ["O", 0.3525, 0.2912, 0.7085], ["O", 0.0128, 0.957, 0.9657], ["O", 0.0404, 0.4479, 0.8383], ["O", 0.6571, 0.8488, 0.7249], ["B", 0.1985, 0.4378, 0.8911], ["Dy", 0.1909, 0.6974, 0.9286], ["O", 0.3099, 0.5506, 0.8107], ["O", 0.1336, 0.8144, 0.9606], ["Dy", 0.1378, 0.1162, 0.9348], ["B", 0.9173, 0.273, 0.7126], ["Dy", 0.748, 0.4058, 0.7549], ["O", 0.9017, 0.5397, 0.8583], ["O", 0.3449, 0.2896, 0.7664], ["O", 0.8266, 0.8707, 0.7589], ["Dy", 0.1622, 0.2, 0.6833], ["O", 0.3772, 0.6368, 0.6552], ["O", 0.81, 0.1821, 0.9611], ["Dy", 0.4893, 0.4847, 0.7364], ["O", 0.1181, 0.3094, 0.8779], ["O", 0.6702, 0.8184, 0.6519], ["B", 0.5854, 0.1002, 0.7911], ["Dy", 0.0401, 0.2471, 0.8211], ["O", 0.7224, 0.3477, 0.9602], ["O", 0.3442, 0.6825, 0.9629], ["O", 0.7152, 0.4158, 0.8065], ["O", 0.1405, 0.3189, 0.9594], ["O", 0.7927, 0.3079, 0.8412], ["O", 0.5978, 0.839, 0.9582], ["O", 0.5838, 0.1697, 0.8161], ["B", 0.9962, 0.178, 0.8828], ["O", 0.4808, 0.7403, 0.8369], ["O", 0.4597, 0.1322, 0.9189], ["O", 0.4564, 0.096, 0.7018], ["O", 0.4787, 0.5841, 0.6941], ["Dy", 0.5675, 0.665, 0.8747], ["O", 0.0605, 0.4923, 0.9604], ["B", 0.1123, 0.4153, 0.9469], ["O", 0.9117, 0.1178, 0.8596], ["Dy", 0.7324, 0.6274, 0.8087], ["Dy", 0.1548, 0.9378, 0.817], ["O", 0.4933, 0.0654, 0.6524], ["O", 0.9916, 0.4469, 0.6542], ["Dy", 0.2512, 0.6707, 0.8429], ["Dy", 0.8989, 0.8814, 0.8806], ["O", 0.5653, 0.9688, 0.7934], ["O", 0.88, 0.7016, 0.9584], ["O", 0.9661, 0.7328, 0.7938], ["B", 0.2251, 0.2582, 0.7813], ["O", 0.9719, 0.5384, 0.7708], ["Dy", 0.3297, 0.1134, 0.738], ["O", 0.1711, 0.1582, 0.8034], ["O", 0.991, 0.0077, 0.6561], ["O", 0.3868, 0.1181, 0.8613], ["O", 0.1308, 0.0123, 0.7138], ["O", 0.1534, 0.4625, 0.9184], ["O", 0.7579, 0.251, 0.9167], ["O", 0.0287, 0.3125, 0.693], ["O", 0.6537, 0.4205, 0.7118], ["O", 0.5298, 0.0104, 0.8664], ["O", 0.4866, 0.0369, 0.9617], ["B", 0.6957, 0.3032, 0.8215], ["O", 0.397, 0.6133, 0.747], ["B", 0.7724, 0.8375, 0.7306], ["Dy", 0.7412, 0.0255, 0.7615], ["O", 0.3405, 0.1472, 0.9607], ["B", 0.4163, 0.01, 0.8549], ["B", 0.0046, 0.3237, 0.6611], ["O", 0.8467, 0.1008, 0.8023], ["B", 0.0108, 0.6723, 0.8661], ["O", 0.5573, 0.9559, 0.6897], ["B", 0.4636, 0.7788, 0.948], ["B", 0.4394, 0.6107, 0.8227], ["B", 0.0081, 0.8332, 0.95], ["B", 0.2658, 0.1135, 0.8711], ["O", 0.0083, 0.6915, 0.7119], ["O", 0.6898, 0.367, 0.6511], ["O", 0.8587, 0.1393, 0.7225], ["Dy", 0.7754, 0.9775, 0.6807], ["O", 0.2092, 0.6738, 0.7264], ["O", 0.762, 0.8055, 0.8389], ["Dy", 0.6208, 0.0217, 0.91], ["O", 0.8712, 0.1897, 0.6533], ["O", 0.1554, 0.6911, 0.8016], ["Dy", 0.8452, 0.4929, 0.6828], ["Dy", 0.0022, 0.8359, 0.7473], ["B", 0.0275, 0.6492, 0.7893], ["B", 0.442, 0.237, 0.9044], ["O", 0.2136, 0.7958, 0.6831], ["O", 0.1306, 0.329, 0.6492], ["B", 0.4279, 0.1046, 0.9482], ["O", 0.316, 0.9019, 0.839], ["O", 0.9759, 0.1057, 0.9077], ["Dy", 0.0432, 0.8578, 0.6767], ["O", 0.8743, 0.3645, 0.7194], ["O", 0.6793, 0.5625, 0.7638], ["O", 0.427, 0.8133, 0.9217], ["O", 0.0355, 0.8792, 0.9204], ["O", 0.5355, 0.3679, 0.9014], ["B", 0.4999, 0.0335, 0.6815], ["Dy", 0.4977, 0.2868, 0.6754], ["B", 0.9161, 0.4334, 0.8462], ["O", 0.3105, 0.5452, 0.8788], ["O", 0.4728, 0.4756, 0.6503], ["O", 0.1482, 0.3263, 0.7759], ["B", 0.7667, 0.262, 0.9458]]}, "structure_after_r2scan": {"lattice_angstrom": [[9.567, 5.524, 0.0], [-9.567, 5.524, 0.0], [0.0, 0.0, 45.773]], "sites_fractional": [["Ga", 0.9967, 0.4931, 0.6145], ["Ga", 0.1667, 0.831, 0.6068], ["Ga", 0.9973, 0.0074, 0.615], ["Ga", 0.1633, 0.3345, 0.6105], ["Ga", 0.3416, 0.6634, 0.616], ["Ga", 0.3246, 0.1652, 0.6136], ["Ga", 0.4992, 0.4965, 0.6105], ["Ga", 0.6666, 0.8312, 0.6133], ["Ga", 0.5006, 0.0072, 0.6147], ["Ga", 0.671, 0.3361, 0.6127], ["Ga", 0.8351, 0.6646, 0.6147], ["Ga", 0.8357, 0.1698, 0.6127], ["N", 0.1698, 0.663, 0.6019], ["N", 0.3315, 0.0008, 0.5991], ["N", 0.1618, 0.1665, 0.5981], ["N", 0.3331, 0.4999, 0.5979], ["N", 0.498, 0.8367, 0.6007], ["N", 0.498, 0.3277, 0.599], ["N", 0.6695, 0.6643, 0.599], ["N", 0.832, 0.0009, 0.5989], ["N", 0.6678, 0.1675, 0.5992], ["N", 0.8385, 0.5028, 0.5986], ["N", 0.0012, 0.8382, 0.6002], ["N", 0.9975, 0.3341, 0.5969], ["Ga", 0.1671, 0.6635, 0.5567], ["Ga", 0.335, 0.0021, 0.556], ["Ga", 0.1656, 0.1663, 0.5562], ["Ga", 0.3331, 0.5001, 0.5559], ["Ga", 0.4996, 0.8341, 0.5575], ["Ga", 0.4998, 0.3324, 0.5565], ["Ga", 0.6676, 0.6667, 0.5565], ["Ga", 0.8334, 0.0006, 0.5567], ["Ga", 0.6673, 0.167, 0.5567], ["Ga", 0.8342, 0.5005, 0.5566], ["Ga", 0.9981, 0.8344, 0.5564], ["Ga", 0.999, 0.3331, 0.5556], ["N", 0.0, 0.5, 0.5422], ["N", 0.1667, 0.8333, 0.5422], ["N", 0.0, 0.0, 0.5422], ["N", 0.1667, 0.3333, 0.5422], ["N", 0.3333, 0.6667, 0.5422], ["N", 0.3333, 0.1667, 0.5422], ["N", 0.5, 0.5, 0.5422], ["N", 0.6667, 0.8333, 0.5422], ["N", 0.5, 0.0, 0.5422], ["N", 0.6667, 0.3333, 0.5422], ["N", 0.8333, 0.6667, 0.5422], ["N", 0.8333, 0.1667, 0.5422], ["Ga", 0.0, 0.5, 0.4995], ["Ga", 0.1667, 0.8333, 0.4995], ["Ga", 0.0, 0.0, 0.4995], ["Ga", 0.1667, 0.3333, 0.4995], ["Ga", 0.3333, 0.6667, 0.4995], ["Ga", 0.3333, 0.1667, 0.4995], ["Ga", 0.5, 0.5, 0.4995], ["Ga", 0.6667, 0.8333, 0.4995], ["Ga", 0.5, 0.0, 0.4995], ["Ga", 0.6667, 0.3333, 0.4995], ["Ga", 0.8333, 0.6667, 0.4995], ["Ga", 0.8333, 0.1667, 0.4995], ["N", 0.1667, 0.6667, 0.4855], ["N", 0.3333, 1.0, 0.4855], ["N", 0.1667, 0.1667, 0.4855], ["N", 0.3333, 0.5, 0.4855], ["N", 0.5, 0.8333, 0.4855], ["N", 0.5, 0.3333, 0.4855], ["N", 0.6667, 0.6667, 0.4855], ["N", 0.8333, 1.0, 0.4855], ["N", 0.6667, 0.1667, 0.4855], ["N", 0.8333, 0.5, 0.4855], ["N", 0.0, 0.8333, 0.4855], ["N", 1.0, 0.3333, 0.4855], ["Ga", 0.1667, 0.6667, 0.4428], ["Ga", 0.3333, 1.0, 0.4428], ["Ga", 0.1667, 0.1667, 0.4428], ["Ga", 0.3333, 0.5, 0.4428], ["Ga", 0.5, 0.8333, 0.4428], ["Ga", 0.5, 0.3333, 0.4428], ["Ga", 0.6667, 0.6667, 0.4428], ["Ga", 0.8333, 1.0, 0.4428], ["Ga", 0.6667, 0.1667, 0.4428], ["Ga", 0.8333, 0.5, 0.4428], ["Ga", 0.0, 0.8333, 0.4428], ["Ga", 1.0, 0.3333, 0.4428], ["N", 0.0, 0.5, 0.4288], ["N", 0.1667, 0.8333, 0.4288], ["N", 0.0, 0.0, 0.4288], ["N", 0.1667, 0.3333, 0.4288], ["N", 0.3333, 0.6667, 0.4288], ["N", 0.3333, 0.1667, 0.4288], ["N", 0.5, 0.5, 0.4288], ["N", 0.6667, 0.8333, 0.4288], ["N", 0.5, 0.0, 0.4288], ["N", 0.6667, 0.3333, 0.4288], ["N", 0.8333, 0.6667, 0.4288], ["N", 0.8333, 0.1667, 0.4288], ["Ga", 0.0, 0.5, 0.386], ["Ga", 0.1667, 0.8333, 0.386], ["Ga", 0.0, 0.0, 0.386], ["Ga", 0.1667, 0.3333, 0.386], ["Ga", 0.3333, 0.6667, 0.386], ["Ga", 0.3333, 0.1667, 0.386], ["Ga", 0.5, 0.5, 0.386], ["Ga", 0.6667, 0.8333, 0.386], ["Ga", 0.5, 0.0, 0.386], ["Ga", 0.6667, 0.3333, 0.386], ["Ga", 0.8333, 0.6667, 0.386], ["Ga", 0.8333, 0.1667, 0.386], ["N", 0.1667, 0.6667, 0.372], ["N", 0.3333, 1.0, 0.372], ["N", 0.1667, 0.1667, 0.372], ["N", 0.3333, 0.5, 0.372], ["N", 0.5, 0.8333, 0.372], ["N", 0.5, 0.3333, 0.372], ["N", 0.6667, 0.6667, 0.372], ["N", 0.8333, 1.0, 0.372], ["N", 0.6667, 0.1667, 0.372], ["N", 0.8333, 0.5, 0.372], ["N", 0.0, 0.8333, 0.372], ["N", 1.0, 0.3333, 0.372], ["H", 0.3333, 1.0, 0.3497], ["H", 0.1667, 0.1667, 0.3497], ["H", 0.3333, 0.5, 0.3497], ["H", 0.5, 0.8333, 0.3497], ["H", 0.6667, 0.6667, 0.3497], ["H", 0.6667, 0.1667, 0.3497], ["H", 0.8333, 0.5, 0.3497], ["H", 0.0, 0.8333, 0.3497], ["H", 1.0, 0.3333, 0.3497], ["Ga", 0.0048, 0.4984, 0.9996], ["Ga", 0.1621, 0.8308, 0.0004], ["Ga", 0.9964, 0.992, 0.0036], ["Ga", 0.1646, 0.3326, 0.0008], ["Ga", 0.3352, 0.6668, 0.0027], ["Ga", 0.3361, 0.1653, 0.0014], ["Ga", 0.5076, 0.5014, 0.9966], ["Ga", 0.6578, 0.8332, 0.997], ["Ga", 0.4972, 0.0036, 0.0011], ["Ga", 0.6734, 0.3355, 0.9994], ["Ga", 0.8381, 0.6725, 0.998], ["Ga", 0.829, 0.1675, 0.9998], ["N", 0.1671, 0.6659, 0.0142], ["N", 0.3281, 0.9963, 0.0149], ["N", 0.1674, 0.1668, 0.0134], ["N", 0.3366, 0.4975, 0.0129], ["N", 0.4992, 0.8378, 0.0148], ["N", 0.5043, 0.3334, 0.0132], ["N", 0.6699, 0.673, 0.0123], ["N", 0.8285, 0.9986, 0.0123], ["N", 0.6645, 0.1673, 0.0149], ["N", 0.8394, 0.5048, 0.0127], ["N", 0.9992, 0.8286, 0.0165], ["N", 0.9987, 0.3312, 0.0145], ["Ga", 0.1662, 0.6667, 0.0568], ["Ga", 0.3324, 0.9989, 0.0571], ["Ga", 0.1673, 0.1672, 0.0568], ["Ga", 0.3347, 0.4993, 0.0562], ["Ga", 0.5008, 0.8347, 0.057], ["Ga", 0.5015, 0.3342, 0.0561], ["Ga", 0.6676, 0.6681, 0.0554], ["Ga", 0.8309, 0.9993, 0.056], ["Ga", 0.6662, 0.1671, 0.0569], ["Ga", 0.8345, 0.5014, 0.0559], ["Ga", 0.9995, 0.8313, 0.0578], ["Ga", 0.9994, 0.3332, 0.0569], ["N", 0.0, 0.5, 0.0707], ["N", 0.1667, 0.8333, 0.0707], ["N", 0.0, 0.0, 0.0707], ["N", 0.1667, 0.3333, 0.0707], ["N", 0.3333, 0.6667, 0.0707], ["N", 0.3333, 0.1667, 0.0707], ["N", 0.5, 0.5, 0.0707], ["N", 0.6667, 0.8333, 0.0707], ["N", 0.5, 0.0, 0.0707], ["N", 0.6667, 0.3333, 0.0707], ["N", 0.8333, 0.6667, 0.0707], ["N", 0.8333, 0.1667, 0.0707], ["Ga", 0.0, 0.5, 0.1135], ["Ga", 0.1667, 0.8333, 0.1135], ["Ga", 0.0, 0.0, 0.1135], ["Ga", 0.1667, 0.3333, 0.1135], ["Ga", 0.3333, 0.6667, 0.1135], ["Ga", 0.3333, 0.1667, 0.1135], ["Ga", 0.5, 0.5, 0.1135], ["Ga", 0.6667, 0.8333, 0.1135], ["Ga", 0.5, 0.0, 0.1135], ["Ga", 0.6667, 0.3333, 0.1135], ["Ga", 0.8333, 0.6667, 0.1135], ["Ga", 0.8333, 0.1667, 0.1135], ["N", 0.1667, 0.6667, 0.1275], ["N", 0.3333, 1.0, 0.1275], ["N", 0.1667, 0.1667, 0.1275], ["N", 0.3333, 0.5, 0.1275], ["N", 0.5, 0.8333, 0.1275], ["N", 0.5, 0.3333, 0.1275], ["N", 0.6667, 0.6667, 0.1275], ["N", 0.8333, 1.0, 0.1275], ["N", 0.6667, 0.1667, 0.1275], ["N", 0.8333, 0.5, 0.1275], ["N", 0.0, 0.8333, 0.1275], ["N", 1.0, 0.3333, 0.1275], ["Ga", 0.1667, 0.6667, 0.1702], ["Ga", 0.3333, 1.0, 0.1702], ["Ga", 0.1667, 0.1667, 0.1702], ["Ga", 0.3333, 0.5, 0.1702], ["Ga", 0.5, 0.8333, 0.1702], ["Ga", 0.5, 0.3333, 0.1702], ["Ga", 0.6667, 0.6667, 0.1702], ["Ga", 0.8333, 1.0, 0.1702], ["Ga", 0.6667, 0.1667, 0.1702], ["Ga", 0.8333, 0.5, 0.1702], ["Ga", 0.0, 0.8333, 0.1702], ["Ga", 1.0, 0.3333, 0.1702], ["N", 0.0, 0.5, 0.1842], ["N", 0.1667, 0.8333, 0.1842], ["N", 0.0, 0.0, 0.1842], ["N", 0.1667, 0.3333, 0.1842], ["N", 0.3333, 0.6667, 0.1842], ["N", 0.3333, 0.1667, 0.1842], ["N", 0.5, 0.5, 0.1842], ["N", 0.6667, 0.8333, 0.1842], ["N", 0.5, 0.0, 0.1842], ["N", 0.6667, 0.3333, 0.1842], ["N", 0.8333, 0.6667, 0.1842], ["N", 0.8333, 0.1667, 0.1842], ["Ga", 0.0, 0.5, 0.227], ["Ga", 0.1667, 0.8333, 0.227], ["Ga", 0.0, 0.0, 0.227], ["Ga", 0.1667, 0.3333, 0.227], ["Ga", 0.3333, 0.6667, 0.227], ["Ga", 0.3333, 0.1667, 0.227], ["Ga", 0.5, 0.5, 0.227], ["Ga", 0.6667, 0.8333, 0.227], ["Ga", 0.5, 0.0, 0.227], ["Ga", 0.6667, 0.3333, 0.227], ["Ga", 0.8333, 0.6667, 0.227], ["Ga", 0.8333, 0.1667, 0.227], ["N", 0.1667, 0.6667, 0.2409], ["N", 0.3333, 1.0, 0.2409], ["N", 0.1667, 0.1667, 0.2409], ["N", 0.3333, 0.5, 0.2409], ["N", 0.5, 0.8333, 0.2409], ["N", 0.5, 0.3333, 0.2409], ["N", 0.6667, 0.6667, 0.2409], ["N", 0.8333, 1.0, 0.2409], ["N", 0.6667, 0.1667, 0.2409], ["N", 0.8333, 0.5, 0.2409], ["N", 0.0, 0.8333, 0.2409], ["N", 1.0, 0.3333, 0.2409], ["H", 0.3333, 1.0, 0.2632], ["H", 0.1667, 0.1667, 0.2632], ["H", 0.3333, 0.5, 0.2632], ["H", 0.5, 0.8333, 0.2632], ["H", 0.6667, 0.6667, 0.2632], ["H", 0.6667, 0.1667, 0.2632], ["H", 0.8333, 0.5, 0.2632], ["H", 0.0, 0.8333, 0.2632], ["H", 1.0, 0.3333, 0.2632], ["O", 0.6888, 0.9051, 0.8859], ["O", 0.5502, 0.5073, 0.9589], ["O", 0.1946, 0.9689, 0.77], ["O", 0.8461, 0.8405, 0.7083], ["Dy", 0.6887, 0.9764, 0.8376], ["O", 0.1443, 0.0474, 0.8597], ["Dy", 0.4168, 0.7399, 0.7055], ["B", 0.1395, 0.7258, 0.7074], ["O", 0.6183, 0.1815, 0.7655], ["O", 0.2948, 0.1921, 0.8986], ["O", 0.735, 0.6777, 0.8964], ["O", 0.2918, 0.172, 0.6525], ["O", 0.516, 0.5646, 0.8287], ["O", 0.1216, 0.6932, 0.8836], ["Dy", 0.6984, 0.5189, 0.9288], ["O", 0.9939, 0.7723, 0.8535], ["B", 0.4493, 0.5723, 0.6656], ["Dy", 0.2056, 0.564, 0.7685], ["O", 0.8874, 0.6725, 0.653], ["O", 0.3502, 0.298, 0.7089], ["O", 0.0101, 0.9566, 0.9653], ["O", 0.0414, 0.4686, 0.8378], ["O", 0.6485, 0.8535, 0.7243], ["B", 0.196, 0.4444, 0.8898], ["Dy", 0.1942, 0.6987, 0.9287], ["O", 0.3114, 0.5708, 0.8104], ["O", 0.1333, 0.815, 0.96], ["Dy", 0.1373, 0.1182, 0.9351], ["B", 0.9122, 0.2785, 0.7133], ["Dy", 0.7492, 0.4163, 0.7561], ["O", 0.8958, 0.5334, 0.865], ["O", 0.3397, 0.2957, 0.7667], ["O", 0.818, 0.8793, 0.7588], ["Dy", 0.1595, 0.2036, 0.6839], ["O", 0.3774, 0.6392, 0.6553], ["O", 0.8106, 0.184, 0.9607], ["Dy", 0.4853, 0.4889, 0.7372], ["O", 0.1179, 0.3196, 0.8749], ["O", 0.6712, 0.8239, 0.6518], ["B", 0.5788, 0.11, 0.7917], ["Dy", 0.0319, 0.2625, 0.8197], ["O", 0.7243, 0.3511, 0.9599], ["O", 0.3462, 0.683, 0.9625], ["O", 0.7208, 0.4263, 0.8088], ["O", 0.1399, 0.3199, 0.9591], ["O", 0.797, 0.3126, 0.8423], ["O", 0.6004, 0.8393, 0.958], ["O", 0.5861, 0.1791, 0.8176], ["B", 0.0032, 0.1843, 0.8806], ["O", 0.4808, 0.7559, 0.8376], ["O", 0.4584, 0.1301, 0.9185], ["O", 0.4513, 0.0986, 0.7014], ["O", 0.4807, 0.5883, 0.6944], ["Dy", 0.5638, 0.6792, 0.8754], ["O", 0.0611, 0.4943, 0.9598], ["B", 0.1108, 0.4154, 0.9463], ["O", 0.9191, 0.1185, 0.8575], ["Dy", 0.7291, 0.6328, 0.8102], ["Dy", 0.1487, 0.9374, 0.8173], ["O", 0.4874, 0.07, 0.6517], ["O", 0.987, 0.4478, 0.6544], ["Dy", 0.2511, 0.6881, 0.8432], ["Dy", 0.8971, 0.8869, 0.8803], ["O", 0.5549, 0.9768, 0.7933], ["O", 0.8787, 0.7012, 0.9576], ["O", 0.959, 0.7389, 0.7926], ["B", 0.2212, 0.2682, 0.782], ["O", 0.9738, 0.5431, 0.7727], ["Dy", 0.3289, 0.1214, 0.7385], ["O", 0.1638, 0.1709, 0.8042], ["O", 0.99, 0.0135, 0.6558], ["O", 0.3974, 0.1331, 0.8644], ["O", 0.1295, 0.0207, 0.714], ["O", 0.1497, 0.4603, 0.9177], ["O", 0.7603, 0.2549, 0.9165], ["O", 0.0211, 0.3111, 0.6932], ["O", 0.6525, 0.4256, 0.7126], ["O", 0.5331, 0.0181, 0.867], ["O", 0.4863, 0.0361, 0.9611], ["B", 0.699, 0.311, 0.8232], ["O", 0.3931, 0.6186, 0.7462], ["B", 0.7649, 0.8452, 0.7307], ["Dy", 0.727, 0.0291, 0.7614], ["O", 0.3404, 0.1471, 0.9604], ["B", 0.4223, 0.024, 0.856], ["B", 0.0006, 0.3252, 0.6613], ["O", 0.839, 0.1138, 0.801], ["B", 0.0038, 0.6724, 0.8681], ["O", 0.5498, 0.9569, 0.6881], ["B", 0.4664, 0.778, 0.9476], ["B", 0.4392, 0.6269, 0.8233], ["B", 0.0058, 0.8339, 0.9494], ["B", 0.2676, 0.1178, 0.8722], ["O", 0.0011, 0.6985, 0.7141], ["O", 0.6881, 0.3691, 0.6516], ["O", 0.8455, 0.144, 0.7228], ["Dy", 0.7703, 0.9846, 0.6808], ["O", 0.2099, 0.689, 0.7264], ["O", 0.7583, 0.8154, 0.8387], ["Dy", 0.6208, 0.0268, 0.9109], ["O", 0.8668, 0.1913, 0.653], ["O", 0.1551, 0.7136, 0.8022], ["Dy", 0.8423, 0.4965, 0.6834], ["Dy", 0.9979, 0.8502, 0.7479], ["B", 0.0253, 0.6589, 0.7897], ["B", 0.4434, 0.2345, 0.9026], ["O", 0.1947, 0.7957, 0.6819], ["O", 0.1269, 0.3315, 0.6495], ["B", 0.4274, 0.1049, 0.9478], ["O", 0.3196, 0.9205, 0.8395], ["O", 0.9872, 0.1153, 0.9058], ["Dy", 0.0266, 0.8581, 0.678], ["O", 0.8771, 0.3756, 0.7203], ["O", 0.6746, 0.5669, 0.7651], ["O", 0.4311, 0.8097, 0.9208], ["O", 0.0321, 0.8814, 0.92], ["O", 0.5396, 0.3655, 0.9001], ["B", 0.4933, 0.0368, 0.6806], ["Dy", 0.4955, 0.2929, 0.676], ["B", 0.916, 0.4411, 0.8487], ["O", 0.3065, 0.5565, 0.8782], ["O", 0.4776, 0.4819, 0.6504], ["O", 0.1489, 0.3412, 0.7756], ["B", 0.7687, 0.2661, 0.9455]]}, "definitions": "The barrier for holes is the channel's valence edge less the insulator's, and that for electrons is the insulator's conduction edge less the channel's. By our own rule, the glass's valence edge passes over one filled level for every 20 anions, which in oxides usually puts it 0.2 to 0.7 eV under the highest, and with nitrogen can put it further. Its conduction edge passes over up to as many empty levels that are spread over fewer than ten atoms.", "run_times": ["r²SCAN and HSE06 on the channel's crystal in our DFT code (4 atoms): 11 s on 16 vCPUs (Intel Xeon).", "melt, quench and vibrations of the glass with PET-MAD, 6 runs (110 atoms): 1,950 to 2,442 s each on 4 vCPUs (AMD EPYC).", "r²SCAN relaxation of the glass in our DFT code, 6 runs (110 atoms): 220 to 548 s each on 16 vCPUs (Intel Xeon).", "levels of the glass in our DFT code, once with HSE06 and twice with dielectric-dependent PBE0, 6 runs (110 atoms): 208 to 405 s each on 16 vCPUs (AMD EPYC, Intel Xeon).", "melt and quench of the insulator on the channel with PET-MAD, 10 runs (292 atoms): 852 to 3,991 s each on 16 vCPUs (AMD EPYC, Intel Xeon).", "r²SCAN relaxation of the stack in our DFT code, 10 runs (382 atoms): 375 to 1,907 s each on 16 vCPUs (AMD EPYC, Intel Xeon)."]}